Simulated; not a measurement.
{"formula": "NiPd8Ag2", "space_group": "C2/m", "property": "electric field gradients and quadrupole couplings", "method": {"name": "r²SCAN", "program": "our DFT code", "known_error": "In our tests on 74 crystals, none a known magnet or with a U, 83 quadrupole couplings lay typically 10% from the measured ones, but small ones can be far off, and in four salts with nearly degenerate d orbitals Fe's Mössbauer splittings were mostly 1.6 to 3 times too large."}, "notes": ["The gradients are for atoms at rest. Vzz is the tensor's principal value of largest size. A coupling is the size of eQVzz/h, for the isotope's tabulated quadrupole moment Q (Stone, IAEA, INDC(NDS)-0833, 2021). A site's number counts its element's sites in the structure's order.", "The gradient at Ni is less sure than the known error says. In our repeats of gradients over 0.3 × 10²¹ V/m² that passed our other checks, our DFT code's and VASP's sizes differed by over a quarter at 17 of 48 sites of Ni and 12 of 44 of Ir, against 4% of all others.", "The gradients are those of the magnetic state, whose order, uneven filling of the orbitals or slight distortion can give a site a gradient or an asymmetry that the structure's symmetry forbids. Where it makes a site's atoms differ, the largest is given. An NQR line leaves out the hyperfine field of that order, which would split it.", "The remaining notes are on the crystal's structure and ground state.", "r²SCAN can give a metal moments that are too large, or that the real one lacks, and can choose the wrong order."], "caution": "Some of these results are doubtful; see the notes after them.", "structure": {"cell": {"a": 14.15, "b": 3.916, "c": 6.21, "beta": 105.75}, "sites": [["Ni", "2a", 0, 0, 0], ["Pd", "4i", 0.0867, 0, 0.4394], ["Pd", "4i", 0.1786, 0, 0.9076], ["Pd", "4i", 0.3695, 0, 0.8299], ["Pd", "4i", 0.4557, 0, 0.272], ["Ag", "4i", 0.2735, 0, 0.3631]], "relaxed_in": "r²SCAN", "starting_structure": "a calculated one from the Alexandria database"}, "values": {"sites": {"Ni": {"Vzz_1e21_V_per_m2": 2.2, "asymmetry": 0.99, "isotope": "61Ni", "quadrupole_coupling_size_MHz": 8.61, "highest_NQR_line_MHz": 4.96}, "Pd1": {"Vzz_1e21_V_per_m2": -0.33, "asymmetry": 0.98, "isotope": "105Pd", "quadrupole_coupling_size_MHz": 5.25, "highest_NQR_line_MHz": 1.39}, "Pd2": {"Vzz_1e21_V_per_m2": -1.06, "asymmetry": 0.49, "isotope": "105Pd", "quadrupole_coupling_size_MHz": 16.9, "highest_NQR_line_MHz": 4.88}, "Pd3": {"Vzz_1e21_V_per_m2": -0.76, "asymmetry": 0.64, "isotope": "105Pd", "quadrupole_coupling_size_MHz": 12.2, "highest_NQR_line_MHz": 3.41}, "Pd4": {"Vzz_1e21_V_per_m2": -1.32, "asymmetry": 0.16, "isotope": "105Pd", "quadrupole_coupling_size_MHz": 21.1, "highest_NQR_line_MHz": 6.29}, "Ag": {"Vzz_1e21_V_per_m2": -0.89, "asymmetry": 0.13}}}, "ground_state": {"method": "r²SCAN", "program": "our DFT code", "energy_above_hull_meV_per_atom": 23, "magnetic_order": "ferromagnetic"}, "notes_on_the_results": {"notes": ["By Löwdin's projections, Ni's d orbitals hold 8.56 electrons, and dxy + dx²−y² − (dxz + dyz)/2 − dz² is +0.06, with z along the axis of Vzz. These counts move charge from anions to cations, so they compare only between sites with like neighbours, and to about 0.03 electron. A positive imbalance makes Vzz more positive, but uneven p orbitals, which aren't counted, often outweigh it.", "The gradient at Pd1, Pd2, Pd3 and Pd4 is what is left of large parts that cancel. In our repeats of gradients over 0.3 × 10²¹ V/m² that passed our other checks, our DFT code's and VASP's sizes differed by over a quarter at 3 of 36 sites of Pd and 12 of 55 of Pt.", "At Pd1, Pd2, Pd3, Pd4 and Ag, a coarser mesh of k-points may change the gradient by up to a quarter, or by 0.04 × 10²¹ V/m² where it is small.", "Where the asymmetry is near 1, Vzz's sign and axis say little."]}, "run_times": {"this_property": ["Our DFT code, r²SCAN single point with electric field gradients, 2 runs (11 atoms, spin-polarised): 1.8 min (600 k-points) and 2.5 min (1,250 k-points) on 16 vCPUs (AMD EPYC).", "Our DFT code, r²SCAN single point (11 atoms, 640 k-points, spin-polarised): 2.9 min on 16 vCPUs (Intel Xeon).", "Together these used 1.9 vCPU-hours."]}}